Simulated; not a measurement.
{"formula": "Cu3SiO4", "space_group": "I-42m", "property": "phonon spectrum", "method": {"name": "harmonic phonons by finite displacements in r²SCAN", "program": "Our DFT code for the forces and phonopy 4.13 for the interpolation, with our own scripts for the force constants and sums", "known_error": "In our tests of r²SCAN, 11 of 136 crystals with a measured structure had an imaginary mode, and in 7 crystals whose lowest mode was at 20i to 73i cm⁻¹, VASP's lay within 9 cm⁻¹ of it."}, "notes": ["The force constants are from frozen waves at 4 distinct wavevectors, on a superlattice that is at least 8 Å across.", "The electrons are smeared by 0.15 eV, which weakens any anomaly that comes from the Fermi surface.", "The zone's boundary is listed only where a wave doubles the cell.", "The k-points can move a metal's low modes far: in our tests a denser mesh raised one by half in one metal, and made a large imaginary one real in another.", "The spectrum is that of this magnetic state, and weak moments that the real metal lacks could hide an instability.", "The dispersion's lines are in the reciprocal axes of the conventional cell, and run from Γ up to the wave that doubles the primitive cell. A point with * is interpolated, which is least sure for the lowest branches, and can make a real mode imaginary. On a superlattice under 10 Å across, a low mode with * can be off by half or more, as one was in our test of HfVGe.", "A negative frequency is an imaginary one.", "Wavevectors q are in the reciprocal axes of the conventional cell.", "The remaining notes are on the crystal's structure and ground state.", "r²SCAN binds monovalent Cu in oxides too weakly against divalent Cu and the metal, by about 0.1 eV for each Cu atom in our test against measurement. So it makes Cu₂O unstable against CuO and Cu, though the real one is stable.", "Without a U, r²SCAN can turn an insulating oxide or halide with moments into a metal.", "r²SCAN can give a metal moments that are too large, or that the real one lacks, and can choose the wrong order."], "caution": "Some of these results are doubtful; see the notes after them.", "values": {"has_imaginary_modes": true, "most_imaginary_frequency_cm-1": -147, "most_imaginary_at": "Γ", "highest_frequency_cm-1": 869, "optical_frequencies_at_gamma_cm-1": [-147, 39, 39, 58, 58, 83, 109, 189, 189, 338, 338, 350, 431, 453, 457, 467, 467, 817, 848, 863, 863], "frequencies_at_zone_boundary_cm-1": {"q = (1/2, 1/2, 0)": [-72, 7, 45, 52, 60, 76, 85, 112, 114, 249, 253, 258, 269, 290, 324, 385, 400, 477, 494, 498, 810, 850, 853, 865], "q = (1/2, 0, 1/2)": [-66, -25, 11, 56, 72, 80, 93, 140, 172, 224, 236, 267, 270, 276, 329, 415, 442, 465, 476, 479, 803, 853, 864, 867], "q = (0, 0, 1)": [-56, -23, -23, 60, 60, 73, 102, 102, 129, 237, 248, 248, 316, 316, 339, 389, 462, 462, 464, 466, 801, 859, 859, 865]}, "dispersion_cm-1": {"(ζ, 0, 0)": {"ζ = 0": [-147, 0, 0, 0, 39, 39, 58, 58, 83, 109, 189, 189, 338, 338, 350, 431, 453, 457, 467, 467, 817, 848, 863, 863], "ζ = 1/4*": [-97, -33, 24, 51, 56, 73, 93, 98, 120, 147, 198, 221, 307, 320, 334, 430, 442, 459, 473, 477, 812, 848, 864, 866], "ζ = 1/2*": [-65, 10, 23, 54, 68, 87, 88, 141, 170, 229, 243, 260, 267, 295, 308, 418, 441, 465, 477, 479, 803, 852, 863, 869], "ζ = 3/4*": [-62, -10, 38, 53, 65, 83, 94, 122, 154, 231, 251, 254, 301, 301, 325, 410, 443, 462, 475, 475, 800, 857, 861, 868], "ζ = 1": [-56, -23, -23, 60, 60, 73, 102, 102, 129, 237, 248, 248, 316, 316, 339, 389, 462, 462, 464, 466, 801, 859, 859, 865]}, "(ζ, ζ, 0)": {"ζ = 0": [-147, 0, 0, 0, 39, 39, 58, 58, 83, 109, 189, 189, 338, 338, 350, 431, 453, 457, 467, 467, 817, 848, 863, 863], "ζ = 1/8*": [-118, -32, 32, 40, 41, 67, 69, 92, 99, 124, 197, 202, 325, 325, 342, 432, 442, 458, 468, 478, 815, 848, 862, 865], "ζ = 1/4*": [-73, -46, 43, 46, 55, 83, 85, 93, 143, 190, 227, 230, 295, 307, 319, 418, 425, 471, 474, 490, 810, 851, 859, 867], "ζ = 3/8*": [-70, -28, 46, 48, 70, 78, 88, 109, 125, 244, 246, 260, 266, 296, 311, 395, 410, 476, 488, 496, 809, 851, 854, 866], "ζ = 1/2": [-72, 7, 45, 52, 60, 76, 85, 112, 114, 249, 253, 258, 269, 290, 324, 385, 400, 477, 494, 498, 810, 850, 853, 865]}, "(0, 0, ζ)": {"ζ = 0": [-147, 0, 0, 0, 39, 39, 58, 58, 83, 109, 189, 189, 338, 338, 350, 431, 453, 457, 467, 467, 817, 848, 863, 863], "ζ = 1/4*": [-126, -20, -20, 41, 41, 59, 72, 72, 94, 104, 195, 195, 336, 336, 349, 425, 456, 458, 466, 466, 814, 851, 862, 862], "ζ = 1/2*": [-88, -26, -26, 50, 50, 89, 89, 93, 101, 149, 213, 213, 331, 331, 345, 411, 461, 461, 465, 465, 807, 858, 861, 861], "ζ = 3/4*": [-64, -25, -25, 57, 57, 80, 99, 99, 121, 212, 236, 236, 322, 322, 341, 397, 463, 463, 463, 465, 802, 860, 860, 864], "ζ = 1": [-56, -23, -23, 60, 60, 73, 102, 102, 129, 237, 248, 248, 316, 316, 339, 389, 462, 462, 464, 466, 801, 859, 859, 865]}}, "density_of_states": {"bin_width_cm-1": 50, "percent_of_modes": [7, 16, 6, 3, 7, 10, 7, 1, 7, 13, 0, 0, 0, 0, 0, 0, 4, 12], "percent_imaginary": 7.3}, "mean_frequency_cm-1": null, "zero_point_energy_meV_per_atom": null, "vibrational_entropy_J_per_K_mol_atoms": null, "isochoric_heat_capacity_J_per_K_mol_atoms": null}, "structure": {"cell": {"a": 4.44, "c": 8.912}, "sites": [["Cu", "2a", 0, 0, 0], ["Cu", "4d", 0, 0.5, 0.25], ["Si", "2b", 0, 0, 0.5], ["O", "8i", 0.2137, 0.2137, 0.3947]], "relaxed_in": "r²SCAN", "starting_structure": "a calculated one from the Open Quantum Materials Database"}, "ground_state": {"method": "r²SCAN", "program": "our DFT code", "energy_above_hull_meV_per_atom": 144, "magnetic_order": "ferromagnetic", "kind_of_order_is_decided_in_this_method": false}, "notes_on_the_results": {"notes": ["The imaginary modes weren't calculated again with more k-points, although too few can make one where the bands are steep.", "There are imaginary modes at 4 of the 4 wavevectors that were calculated. The lowest calculated mode is 147i cm⁻¹ at Γ. It has 45% of its kinetic energy on O, 40% on Cu and 15% on Si, and moves the atoms mostly along c. O moves furthest. So in r²SCAN the crystal would distort at 0 K, but that functional can invent such a mode in a magnetic metal. In our test it gave a stable ferromagnet (hcp Co) a mode of about 250i cm⁻¹ in two codes, where PBEsol has a real one at 266 cm⁻¹.", "The sums over the modes don't count as values, since they need every mode to be real. With every imaginary mode, which is 7.3% of all, taken as a real one of the same size, the sums over the zone give a mean frequency of 331 cm⁻¹, a zero-point energy of 61.5 meV per atom, and at 298 K an entropy of 28.1 and a heat capacity of 19.4 J/(K·mol of atoms). The lowest gap in the spectrum runs from 350 to 385 cm⁻¹.", "It's calculated as a metal, without LO–TO splitting, so if the real crystal has a gap, the top of each band of modes may be too low.", "The forces are those of its calculated ferromagnetic order at 0 K.", "The remaining notes are on the crystal's structure and ground state.", "The magnetic order is undecided, since the lowest states are too close to rank with confidence.", "The Cu ions lie on a symmetry axis and, by a rough count from the net moment, may have their d level partly filled, and no run started from a Jahn–Teller distortion that alternates from ion to ion. So r²SCAN could have missed a gap that needs such a distortion, or an order of the orbitals or charges."]}, "run_times": {"this_property": ["Our DFT code, r²SCAN single point (8 atoms, 1,024 k-points, spin-polarised): 53 s on 4 vCPUs (AMD EPYC).", "Our DFT code, r²SCAN single point, 34 runs (spin-polarised): from 33 s to 2.1 min (both of those: 8 atoms, 1,024 k-points) on 16 vCPUs, summing to 41 min.", "phonopy, phonon spectrum and thermal properties from given force constants (8 atoms): 2 s on 4 vCPUs (AMD EPYC).", "phonopy, phonon density of states from given force constants (8 atoms): 2 s on 4 vCPUs (AMD EPYC).", "phonopy, phonon dispersion from given force constants (8 atoms): 1 s on 4 vCPUs (AMD EPYC).", "Together these used 11 vCPU-hours."]}}